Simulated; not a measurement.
{"material": "amorphous SiO₂/largely crystalline HfO₂ with an oxide layer of 50% Ga and 50% Sc, at 3.6×10¹⁴ cations/cm²", "family": "thinner and thicker dipole layers between amorphous silica and largely crystalline hafnia", "design": {"dopant": "Sc", "codopant": "Ga", "share": 50, "cations": 4}, "added_cations_1e14_per_cm2": {"Ga": 1.81, "Sc": 1.81}, "method": "Learned potentials made this structure. NEP89 quenched the two films, and PET-MAD relaxed them, and then, with every mass set to 25 u, melted the middle of the stack at 5000 K, held it at 3200 K for 4.5 ps, cooled it to 1400 K in 9 ps and then to 100 K, and relaxed it. r²SCAN at 500 eV (PAW, Γ point, dipole correction) then relaxed it for up to 12 steps, towards 0.12 eV/Å. Atoms tagged 0 stayed where the potentials put them, and those tagged 2 moved as one body. The undoped stacks' and crystalline oxides' values were calculated beforehand in the DFT code, with the same PAW files. A threshold shift is the vacuum step of a blank, which is the same stack with a layer of HfO₂, less this stack's. The blank's layer has as many cations as this one. What HSE06 adds to the blank is taken from a blank with eight. No cell was tested for whether bonds still join the silica to the hafnia.", "check_against_measurements": "At this dose the method failed its check. With La, Al and Y, mean shifts from the blank were 0.165 V off, where predicting no shift gives 0.166, though the three came out in the measured order. From the stack with no layer, which wasn't the check's zero, they were 0.05 V off. The measured values were interpolated or scaled from other doses, and the other elements and quantities are unchecked at this one. No measured shift was compared for Ga. Measured with Sc alone, in other stacks: −0.05 V for a whole film of its oxide, with fixed charge taken out (Adachi et al., ECS Transactions 11(4), 157, 2007).", "limits": "There is no silicon channel, gate metal or fixed charge, and the layer was put at the interface by hand. The potentials have no explicit long-range electrostatics. PET-MAD's energies favour large dipoles more than r²SCAN's do, so it probably exaggerates differences between layers. The slab's free faces can set its gap. The melt's height is fixed by an assumed volume for each oxide, which the added thickness mostly repeats.", "note": "This is one small glass. Its step scatters from glass to glass by 0.6 to 1.2 V, depending on the layer, so only the mean of many is a prediction. A state's shares are as the DFT code divides it among the atoms, and another division would give other shares.", "zero_of_the_shifts": "The blank only adds HfO₂ to HfO₂, which should shift nothing, yet its vacuum step lies 0.21 ± 0.05 V from that of the stack with no layer, for an unknown cause. So the zero of these shifts is unsure by about that much, and those from the blank were mostly more negative than the measured ones. This layer's mean shift is negative from the blank and positive from the stack with no layer, so the calculation doesn't show which way it moves a threshold.", "threshold_shift_of_all_cells_V": {"mean": -0.055, "standard_error": 0.077, "cells": 127, "mean_from_the_stack_with_no_layer": 0.153}, "r2SCAN": {"vacuum_step_hafnia_less_silica_eV": -2.581, "slab_gap_eV": 3.712, "highest_filled_state_shares": {"O": 0.96, "Si": 0.03, "Hf": 0.0, "Ga": 0.01, "Sc": 0.0}, "lowest_empty_state_shares": {"O": 0.39, "Si": 0.0, "Hf": 0.61, "Ga": 0.0, "Sc": 0.0}, "threshold_shift_V": 0.849, "largest_force_left_eV_per_angstrom": 0.045, "dopants": {"Ga": {"effective_coordination_number": 3.95, "oxygen_bond_angstrom": 1.839, "share_of_its_oxygens_on_Si": 0.62, "share_of_its_oxygens_on_Hf": 0.5}, "Sc": {"effective_coordination_number": 4.78, "oxygen_bond_angstrom": 2.051, "share_of_its_oxygens_on_Si": 0.1, "share_of_its_oxygens_on_Hf": 1.0}}, "Si_O_Si_bridges": 41, "oxygens_on_one_Si": 14, "O_O_bonds": 0}, "structure_from_the_learned_potentials": {"cell_angstrom": [10.5, 10.5, 28.0], "elements": "O O O O Si O O Si Si Si O O Si O O O O Si Si O O O O O Si Si O Si O O O O O Si Si Si O Si Si Si Si O O O O O O Si O O O O O O O O O O Si Si Si O O Si O O Si O O O Si O O O O O Hf O O Hf O O O O Hf O O O O O O O Hf O Hf O Hf O O Hf O O Hf Hf Hf Hf O Hf Hf O O Hf O O Hf O O O O O O Hf Hf O Hf O O O O O Hf Hf Hf O O Hf O Hf O O Hf O O O Ga O Sc O Sc O O O Ga O", "tags": "1011010000011000100100010110010101111111100011011001010111101110100100012111122221221221111122111222111211122112121221212111211212122222122112221111111111", "positions_angstrom": [[3.028, 6.122, 11.819], [8.428, 9.501, 7.574], [1.295, 2.639, 9.684], [2.964, 4.057, 15.064], [6.46, 1.243, 6.097], [0.662, 2.226, 16.957], [7.334, 5.438, 5.814], [0.918, 10.482, 6.611], [5.293, 10.36, 8.342], [8.407, 6.592, 6.272], [3.147, 2.494, 6.18], [7.764, 1.768, 13.98], [6.133, 9.028, 10.83], [2.041, 4.934, 6.15], [6.105, 4.55, 8.064], [6.341, 0.931, 7.69], [5.326, 10.225, 9.964], [0.314, 2.493, 8.424], [7.405, 8.448, 8.269], [1.481, 8.372, 10.042], [0.814, 1.424, 7.334], [8.409, 8.034, 5.442], [5.873, 8.886, 7.88], [4.842, 5.296, 10.219], [0.693, 5.272, 7.018], [4.637, 0.384, 13.428], [7.181, 6.394, 14.799], [3.574, 0.929, 6.225], [9.287, 2.164, 8.817], [5.283, 2.75, 9.917], [3.861, 0.274, 7.701], [5.276, 1.346, 12.244], [2.281, 0.068, 5.713], [0.241, 9.21, 9.284], [5.864, 5.637, 14.303], [1.571, 5.48, 12.075], [8.636, 4.236, 13.783], [0.699, 6.955, 9.617], [9.063, 1.345, 10.21], [7.357, 3.269, 13.554], [9.825, 8.57, 13.843], [7.872, 6.982, 7.765], [10.147, 10.115, 5.663], [5.003, 0.852, 5.427], [3.701, 9.704, 12.812], [9.848, 7.823, 9.258], [0.218, 3.897, 7.683], [6.184, 2.137, 11.141], [1.74, 1.233, 11.784], [9.927, 5.966, 6.247], [1.153, 6.205, 8.246], [5.066, 7.8, 11.004], [7.592, 0.254, 5.437], [1.067, 5.97, 13.545], [3.555, 4.084, 8.191], [7.49, 1.275, 10.568], [5.415, 5.971, 12.8], [6.878, 3.336, 11.989], [0.959, 2.521, 11.265], [6.264, 4.364, 6.432], [4.601, 6.322, 11.448], [9.933, 10.439, 9.982], [0.601, 5.942, 10.859], [4.898, 4.13, 9.104], [9.856, 2.182, 11.377], [6.743, 2.852, 5.982], [3.355, 4.049, 6.565], [1.473, 3.84, 12.061], [0.94, 9.397, 7.815], [4.732, 4.597, 5.877], [8.635, 9.6, 5.964], [7.361, 8.533, 9.876], [4.534, 9.516, 20.757], [0.76, 0.917, 14.696], [5.726, 10.413, 14.509], [4.745, 6.058, 15.434], [9.784, 0.736, 16.098], [7.303, 0.77, 22.517], [2.005, 9.514, 20.551], [0.763, 2.516, 22.14], [7.303, 7.772, 22.529], [5.291, 5.771, 17.96], [7.302, 4.265, 22.523], [4.86, 4.27, 22.566], [1.913, 10.462, 13.195], [4.859, 7.764, 22.568], [4.538, 2.518, 20.752], [10.163, 7.816, 15.318], [3.258, 9.086, 16.735], [8.404, 9.71, 16.858], [0.629, 4.318, 18.574], [2.607, 6.113, 16.722], [6.008, 2.517, 22.146], [9.781, 9.516, 20.76], [7.123, 9.751, 18.459], [3.209, 4.308, 18.799], [7.207, 2.336, 18.36], [4.861, 0.769, 22.568], [7.254, 6.025, 20.568], [6.006, 9.516, 22.149], [0.697, 7.655, 18.393], [5.999, 3.39, 17.212], [9.621, 8.122, 17.234], [0.758, 6.017, 22.142], [1.995, 2.584, 18.453], [2.085, 9.403, 18.272], [2.7, 0.72, 18.909], [3.42, 7.766, 21.037], [6.002, 6.017, 22.149], [8.604, 2.279, 16.821], [0.402, 9.92, 17.226], [8.667, 7.768, 21.051], [8.978, 9.915, 14.292], [7.252, 9.518, 20.564], [7.216, 6.138, 18.381], [4.537, 6.019, 20.749], [10.115, 4.27, 22.57], [8.192, 4.293, 18.82], [2.056, 7.77, 22.515], [8.483, 0.754, 19.01], [9.783, 6.02, 20.756], [1.764, 5.959, 18.545], [4.376, 7.474, 17.013], [0.661, 8.973, 13.084], [3.423, 4.268, 21.034], [6.123, 8.111, 17.714], [8.7, 6.173, 16.958], [2.01, 2.519, 20.551], [5.961, 0.773, 18.314], [2.056, 4.264, 22.508], [4.354, 4.277, 16.81], [3.425, 0.767, 21.034], [8.671, 4.269, 21.049], [10.116, 0.768, 22.569], [9.785, 2.52, 20.756], [0.761, 9.514, 22.141], [3.267, 7.64, 18.866], [8.673, 0.768, 21.046], [2.056, 0.765, 22.505], [3.35, 2.485, 17.013], [9.095, 5.97, 14.563], [2.007, 6.023, 20.555], [10.114, 7.765, 22.573], [7.258, 2.522, 20.562], [1.772, 5.413, 15.136], [8.384, 7.826, 18.93], [2.242, 2.242, 15.366], [9.056, 7.369, 13.132], [9.694, 3.986, 17.228], [6.812, 9.537, 12.177], [6.106, 4.004, 14.404], [0.105, 4.926, 15.755], [7.327, 10.497, 13.641], [3.409, 1.196, 14.196]]}, "structure_after_r2SCAN": {"cell_angstrom": [10.5, 10.5, 28.0], "elements": "O O O O Si O O Si Si Si O O Si O O O O Si Si O O O O O Si Si O Si O O O O O Si Si Si O Si Si Si Si O O O O O O Si O O O O O O O O O O Si Si Si O O Si O O Si O O O Si O O O O O Hf O O Hf O O O O Hf O O O O O O O Hf O Hf O Hf O O Hf O O Hf Hf Hf Hf O Hf Hf O O Hf O O Hf O O O O O O Hf Hf O Hf O O O O O Hf Hf Hf O O Hf O Hf O O Hf O O O Ga O Sc O Sc O O O Ga O", "tags": "1011010000011000100100010110010101111111100011011001010111101110100100012111122221221221111122111222111211122112121221212111211212122222122112221111111111", "positions_angstrom": [[2.997, 6.118, 11.811], [8.428, 9.501, 7.574], [1.308, 2.623, 9.676], [2.988, 4.002, 14.964], [6.46, 1.243, 6.097], [0.625, 2.136, 16.851], [7.334, 5.438, 5.814], [0.918, 10.482, 6.611], [5.293, 10.36, 8.342], [8.407, 6.592, 6.272], [3.147, 2.494, 6.18], [7.884, 1.725, 13.859], [6.104, 9.003, 10.81], [2.041, 4.934, 6.15], [6.105, 4.55, 8.064], [6.341, 0.931, 7.69], [5.31, 10.217, 9.965], [0.314, 2.493, 8.424], [7.405, 8.448, 8.269], [1.466, 8.348, 10.048], [0.814, 1.424, 7.334], [8.409, 8.034, 5.442], [5.873, 8.886, 7.88], [4.811, 5.273, 10.224], [0.693, 5.272, 7.018], [4.704, 0.394, 13.404], [7.241, 6.336, 14.658], [3.574, 0.929, 6.225], [9.287, 2.164, 8.817], [5.296, 2.738, 9.889], [3.861, 0.274, 7.701], [5.328, 1.369, 12.229], [2.281, 0.068, 5.713], [0.242, 9.189, 9.273], [5.919, 5.554, 14.225], [1.553, 5.439, 12.022], [8.756, 4.169, 13.662], [0.679, 6.942, 9.606], [9.078, 1.321, 10.192], [7.463, 3.223, 13.436], [9.863, 8.512, 13.752], [7.872, 6.982, 7.765], [10.147, 10.115, 5.663], [5.003, 0.852, 5.427], [3.802, 9.689, 12.783], [9.835, 7.814, 9.247], [0.218, 3.897, 7.683], [6.22, 2.124, 11.087], [1.774, 1.2, 11.766], [9.927, 5.966, 6.247], [1.153, 6.205, 8.246], [5.036, 7.777, 10.978], [7.592, 0.254, 5.437], [1.018, 5.916, 13.492], [3.555, 4.084, 8.191], [7.507, 1.218, 10.548], [5.386, 5.921, 12.765], [6.96, 3.328, 11.888], [0.975, 2.481, 11.25], [6.264, 4.364, 6.432], [4.571, 6.308, 11.429], [9.95, 10.421, 9.979], [0.574, 5.895, 10.823], [4.898, 4.13, 9.104], [9.876, 2.145, 11.372], [6.743, 2.852, 5.982], [3.355, 4.049, 6.565], [1.486, 3.8, 12.051], [0.94, 9.397, 7.815], [4.732, 4.597, 5.877], [8.635, 9.6, 5.964], [7.352, 8.525, 9.877], [4.45, 9.397, 20.652], [0.8, 0.818, 14.621], [5.798, 10.478, 14.498], [4.819, 5.941, 15.391], [9.774, 0.635, 15.981], [7.219, 0.651, 22.411], [1.921, 9.395, 20.446], [0.679, 2.397, 22.034], [7.218, 7.653, 22.423], [5.234, 5.683, 17.919], [7.218, 4.146, 22.418], [4.775, 4.151, 22.46], [1.983, 10.385, 13.128], [4.775, 7.645, 22.463], [4.454, 2.399, 20.647], [10.16, 7.747, 15.232], [3.221, 8.974, 16.637], [8.377, 9.603, 16.758], [0.585, 4.212, 18.481], [2.626, 6.009, 16.635], [5.924, 2.398, 22.04], [9.697, 9.397, 20.654], [7.084, 9.643, 18.34], [3.158, 4.198, 18.713], [7.174, 2.228, 18.234], [4.776, 0.65, 22.463], [7.17, 5.906, 20.462], [5.922, 9.397, 22.044], [0.662, 7.533, 18.268], [5.99, 3.334, 17.12], [9.577, 8.014, 17.133], [0.673, 5.898, 22.036], [1.95, 2.467, 18.336], [2.037, 9.281, 18.158], [2.642, 0.603, 18.8], [3.335, 7.648, 20.931], [5.918, 5.898, 22.044], [8.58, 2.172, 16.725], [0.366, 9.815, 17.124], [8.582, 7.649, 20.945], [9.019, 9.855, 14.212], [7.168, 9.399, 20.458], [7.174, 6.022, 18.275], [4.452, 5.9, 20.644], [10.031, 4.151, 22.465], [8.163, 4.179, 18.728], [1.972, 7.651, 22.41], [8.44, 0.635, 18.908], [9.698, 5.901, 20.65], [1.725, 5.841, 18.436], [4.358, 7.373, 16.924], [0.729, 8.902, 13.048], [3.338, 4.149, 20.928], [6.116, 7.99, 17.595], [8.666, 6.06, 16.857], [1.925, 2.4, 20.446], [5.932, 0.668, 18.177], [1.972, 4.145, 22.403], [4.326, 4.192, 16.736], [3.34, 0.648, 20.929], [8.586, 4.15, 20.943], [10.032, 0.649, 22.463], [9.701, 2.401, 20.651], [0.677, 9.395, 22.035], [3.219, 7.534, 18.773], [8.589, 0.649, 20.94], [1.972, 0.646, 22.399], [3.307, 2.407, 16.91], [9.152, 5.911, 14.43], [1.922, 5.904, 20.45], [10.029, 7.646, 22.467], [7.174, 2.404, 20.456], [1.785, 5.344, 15.042], [8.338, 7.709, 18.831], [2.211, 2.194, 15.25], [9.106, 7.323, 13.012], [9.657, 3.903, 17.123], [6.771, 9.48, 12.177], [6.219, 3.936, 14.304], [0.135, 4.875, 15.705], [7.369, 10.476, 13.565], [3.439, 1.166, 14.15]]}, "run_times": ["melt and quench of 2 cells with the learned potential PET-MAD, 64 runs (154 atoms): 1,962 to 5,348 s each on 4 vCPUs (AMD EPYC, Intel Xeon).", "r²SCAN relaxation, 128 runs (154 atoms): 89 to 797 s each on 16 vCPUs (AMD EPYC, Intel Xeon).", "HSE06 single point, 4 runs (154 atoms): 390 to 873 s each on 16 vCPUs (AMD EPYC, Intel Xeon)."]}